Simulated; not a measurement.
{"material": "amorphous SiO₂/largely crystalline HfO₂ with an oxide layer of 75% V and 25% Ca", "family": "dipole layers between amorphous silica and largely crystalline hafnia", "design": {"dopant": "Ca", "codopant": "V", "share": 75}, "added_cations_1e14_per_cm2": {"Ca": 1.81, "V": 5.44}, "method": "Learned potentials made this structure. NEP89 quenched the two films, and PET-MAD relaxed them, and then, with every mass set to 25 u, melted the middle of the stack at 5000 K, held it at 3200 K for 4.5 ps, cooled it to 1400 K in 9 ps and then to 100 K, and relaxed it. r²SCAN at 500 eV (PAW, Γ point, dipole correction) then relaxed it for up to 12 steps, towards 0.12 eV/Å. Atoms tagged 0 stayed where the potentials put them, and those tagged 2 moved as one body. The undoped stacks' and crystalline oxides' values were calculated beforehand in the DFT code, with the same PAW files. A threshold shift is the vacuum step of a blank, which is the same stack with a layer of HfO₂, less this stack's.", "check_against_measurements": "This method missed its check: for six elements, differences between mean shifts were 0.32 V off, where 0.25 was allowed and predicting no change gives 0.44. That supports a large change's direction, and not its size. The other quantities are unchecked. No measured shift was compared for Ca. No measured shift was compared for V.", "limits": "There is no silicon channel, gate metal or fixed charge, and the layer was put at the interface by hand. The potentials have no explicit long-range electrostatics. PET-MAD's energies favour large dipoles more than r²SCAN's do, so it probably exaggerates differences between layers. The slab's free faces can set its gap. The melt's height is fixed by an assumed volume for each oxide, which the added thickness mostly repeats.", "note": "This is one small glass. Its step scatters from glass to glass by 0.6 to 1.2 V, depending on the layer, so only the mean of many is a prediction. A state's shares are as the DFT code divides it among the atoms, and another division would give other shares.", "zero_of_the_shifts": "The blank only adds HfO₂ to HfO₂, which should shift nothing, yet its vacuum step lies 0.26 ± 0.05 V from that of the stack with no layer, for an unknown cause. So the zero of these shifts is unsure by about that much, and those from the blank were mostly more negative than the measured ones.", "threshold_shift_of_all_cells_V": {"mean": -0.392, "standard_error": 0.072, "cells": 125, "mean_from_the_stack_with_no_layer": -0.116}, "r2SCAN": {"vacuum_step_hafnia_less_silica_eV": -1.128, "slab_gap_eV": 2.115, "highest_filled_state_shares": {"Si": 0.0, "O": 0.95, "Hf": 0.04, "Ca": 0.0, "V": 0.0}, "lowest_empty_state_shares": {"Si": 0.0, "O": 0.23, "Hf": 0.03, "Ca": 0.0, "V": 0.74}, "threshold_shift_V": -1.177, "largest_force_left_eV_per_angstrom": 0.101, "dopants": {"Ca": {"effective_coordination_number": 4.75, "oxygen_bond_angstrom": 2.296, "share_of_its_oxygens_on_Si": 0.18, "share_of_its_oxygens_on_Hf": 0.64}, "V": {"effective_coordination_number": 4.21, "oxygen_bond_angstrom": 1.744, "share_of_its_oxygens_on_Si": 0.25, "share_of_its_oxygens_on_Hf": 0.62}}, "Si_O_Si_bridges": 43, "oxygens_on_one_Si": 10, "O_O_bonds": 0}, "structure_from_the_learned_potentials": {"cell_angstrom": [10.5, 10.5, 30.0], "elements": "Si O Si Si Si O O Si O O Si O O O O O Si O Si O O O O Si O Si Si O O O O Si O O O Si Si Si O O O Si Si Si Si O Si O O O O O O Si O O Si O O O O O O O O O Si O O Si O O Hf Hf O O O O Hf O Hf O O O O O O O Hf O O O O Hf Hf O O O Hf Hf O O Hf Hf O O O Hf O O O O O O O Hf Hf O Hf O O O O O O O O Hf O Hf O Hf Hf O O Hf O Hf O Hf O Hf Hf O Ca V O O V V O V O O O O O O O O Ca O O V O O O V O", "tags": "0001010000011000011101010110001101000011101101101010110000110100111010112122212111221112112122221221222122112211222122111122111212112112212211111111111111111111111111111", "positions_angstrom": [[4.517, 4.554, 6.368], [3.075, 4.313, 7.061], [4.161, 9.939, 6.385], [7.224, 8.616, 12.597], [8.043, 7.101, 6.45], [4.122, 0.641, 10.444], [4.951, 3.144, 5.711], [3.866, 0.668, 8.866], [1.1, 3.578, 8.728], [8.564, 9.489, 8.816], [5.426, 1.963, 6.728], [8.898, 0.863, 10.692], [9.209, 0.393, 18.659], [9.339, 2.092, 8.456], [1.422, 2.11, 6.62], [8.844, 5.83, 5.854], [1.598, 0.598, 7.201], [0.102, 2.341, 17.21], [3.862, 1.449, 11.824], [8.02, 9.045, 11.301], [9.036, 8.365, 6.512], [4.232, 6.456, 11.923], [6.899, 2.22, 7.294], [0.378, 9.886, 15.02], [2.257, 0.732, 8.68], [5.734, 6.119, 11.463], [9.081, 9.783, 10.368], [7.51, 6.721, 7.948], [4.508, 1.939, 8.082], [8.569, 0.456, 6.559], [2.074, 7.918, 12.023], [0.527, 8.45, 12.211], [5.689, 4.797, 7.475], [2.775, 6.211, 14.06], [2.621, 10.382, 6.166], [6.006, 6.187, 8.247], [9.541, 4.578, 6.57], [8.461, 1.982, 7.075], [4.026, 8.406, 13.784], [5.806, 6.134, 9.848], [0.062, 9.301, 10.85], [9.264, 9.726, 7.349], [6.346, 3.223, 12.598], [3.245, 7.277, 12.924], [1.624, 3.633, 7.175], [10.405, 1.91, 12.555], [9.176, 2.164, 11.561], [5.227, 0.574, 5.913], [6.726, 7.118, 12.262], [0.638, 4.596, 6.31], [0.986, 4.181, 13.179], [5.017, 7.252, 7.526], [5.294, 10.27, 15.229], [4.769, 9.834, 13.76], [9.304, 4.631, 8.203], [4.519, 5.859, 5.377], [5.155, 7.275, 5.9], [0.322, 10.137, 7.394], [7.842, 2.651, 12.327], [5.148, 2.417, 11.934], [6.736, 7.377, 5.516], [10.275, 8.519, 15.778], [4.384, 8.617, 5.478], [4.37, 9.854, 8.024], [0.675, 9.517, 13.48], [9.642, 3.462, 10.652], [1.324, 2.573, 12.963], [8.979, 3.137, 6.053], [3.595, 9.493, 17.152], [10.008, 3.449, 9.088], [2.475, 2.302, 11.835], [10.034, 7.25, 12.456], [3.624, 2.893, 23.103], [1.775, 6.369, 20.475], [8.867, 1.482, 22.618], [3.626, 1.52, 24.577], [1.877, 4.011, 22.801], [1.713, 7.891, 19.123], [0.125, 2.896, 23.098], [7.133, 5.351, 20.869], [5.48, 1.229, 20.457], [5.242, 5.198, 19.002], [5.373, 1.482, 22.617], [3.622, 6.78, 24.548], [7.174, 4.236, 17.224], [0.163, 7.836, 21.01], [7.949, 5.995, 18.668], [1.879, 9.267, 22.789], [5.359, 6.624, 20.475], [7.133, 7.88, 20.903], [7.125, 4.341, 24.622], [10.382, 5.348, 20.256], [3.621, 4.338, 24.623], [0.128, 8.15, 23.069], [5.373, 5.488, 24.187], [8.873, 4.008, 22.806], [3.566, 5.357, 20.862], [3.63, 9.576, 24.607], [8.877, 0.226, 24.195], [8.887, 1.233, 16.856], [5.372, 4.008, 22.811], [0.127, 4.341, 24.616], [7.127, 8.147, 23.073], [3.665, 3.949, 19.438], [0.124, 6.78, 24.541], [5.37, 6.735, 22.595], [2.105, 2.508, 18.805], [8.769, 6.655, 20.465], [5.382, 9.265, 22.792], [1.877, 6.74, 22.591], [2.022, 4.107, 15.94], [5.368, 2.723, 19.128], [7.122, 1.522, 24.579], [0.129, 9.578, 24.607], [0.126, 1.522, 24.568], [8.826, 1.376, 20.416], [3.629, 8.148, 23.071], [7.122, 6.781, 24.55], [6.969, 4.045, 19.352], [1.969, 5.004, 18.911], [1.596, 10.266, 19.012], [7.126, 2.648, 20.978], [8.869, 6.737, 22.592], [7.131, 9.577, 24.612], [8.815, 2.813, 15.218], [9.388, 8.294, 19.033], [0.022, 10.424, 20.844], [1.876, 5.488, 24.18], [3.552, 7.859, 20.948], [7.122, 2.894, 23.104], [0.239, 2.558, 20.729], [1.879, 1.987, 16.324], [8.874, 5.488, 24.182], [7.754, 9.861, 16.702], [5.172, 7.98, 18.989], [5.38, 0.226, 24.196], [1.88, 1.484, 22.616], [0.29, 3.734, 18.872], [8.877, 9.265, 22.79], [1.88, 0.226, 24.193], [3.818, 0.441, 13.077], [1.897, 1.24, 20.446], [3.476, 9.02, 19.211], [9.881, 4.975, 17.346], [7.197, 9.114, 18.849], [8.537, 8.738, 15.696], [8.77, 2.987, 19.044], [3.716, 0.104, 20.458], [7.301, 3.316, 15.578], [1.547, 5.099, 14.644], [0.207, 5.918, 15.0], [0.256, 9.142, 19.644], [6.334, 4.706, 11.978], [7.173, 0.191, 20.48], [6.168, 3.256, 14.21], [3.835, 1.655, 16.758], [9.497, 0.252, 15.176], [6.969, 1.923, 16.586], [6.048, 9.698, 12.778], [7.93, 5.163, 15.242], [9.189, 5.516, 13.287], [1.808, 2.018, 14.357], [8.057, 7.349, 16.521], [8.384, 5.576, 16.956], [5.481, 0.168, 18.408], [1.477, 0.051, 15.956], [7.984, 8.535, 14.037], [4.696, 0.197, 16.868], [3.54, 2.602, 20.982]]}, "structure_after_r2SCAN": {"cell_angstrom": [10.5, 10.5, 30.0], "elements": "Si O Si Si Si O O Si O O Si O O O O O Si O Si O O O O Si O Si Si O O O O Si O O O Si Si Si O O O Si Si Si Si O Si O O O O O O Si O O Si O O O O O O O O O Si O O Si O O Hf Hf O O O O Hf O Hf O O O O O O O Hf O O O O Hf Hf O O O Hf Hf O O Hf Hf O O O Hf O O O O O O O Hf Hf O Hf O O O O O O O O Hf O Hf O Hf Hf O O Hf O Hf O Hf O Hf Hf O Ca V O O V V O V O O O O O O O O Ca O O V O O O V O", "tags": "0001010000011000011101010110001101000011101101101010110000110100111010112122212111221112112122221221222122112211222122111122111212112112212211111111111111111111111111111", "positions_angstrom": [[4.517, 4.554, 6.368], [3.075, 4.313, 7.061], [4.161, 9.939, 6.385], [7.141, 8.498, 12.537], [8.043, 7.101, 6.45], [4.09, 0.547, 10.436], [4.951, 3.144, 5.711], [3.866, 0.668, 8.866], [1.1, 3.578, 8.728], [8.564, 9.489, 8.816], [5.426, 1.963, 6.728], [8.83, 0.805, 10.668], [8.984, 0.22, 18.596], [9.339, 2.092, 8.456], [1.422, 2.11, 6.62], [8.844, 5.83, 5.854], [1.598, 0.598, 7.201], [-0.134, 2.184, 17.127], [3.794, 1.331, 11.818], [7.933, 8.978, 11.258], [9.036, 8.365, 6.512], [4.166, 6.338, 11.87], [6.899, 2.22, 7.294], [0.257, 9.711, 14.981], [2.257, 0.732, 8.68], [5.672, 6.014, 11.432], [9.029, 9.727, 10.372], [7.51, 6.721, 7.948], [4.508, 1.939, 8.082], [8.569, 0.456, 6.559], [1.969, 7.729, 11.966], [0.447, 8.313, 12.183], [5.689, 4.797, 7.475], [2.706, 6.029, 14.003], [2.621, 10.382, 6.166], [6.006, 6.187, 8.247], [9.541, 4.578, 6.57], [8.461, 1.982, 7.075], [3.891, 8.257, 13.731], [5.785, 6.092, 9.83], [-0.006, 9.214, 10.854], [9.264, 9.726, 7.349], [6.268, 3.115, 12.55], [3.147, 7.112, 12.871], [1.624, 3.633, 7.175], [10.331, 1.784, 12.528], [9.124, 2.103, 11.53], [5.227, 0.574, 5.913], [6.685, 6.985, 12.225], [0.638, 4.596, 6.31], [0.923, 4.03, 13.185], [5.017, 7.252, 7.526], [5.159, 10.069, 15.189], [4.658, 9.667, 13.707], [9.304, 4.631, 8.203], [4.519, 5.859, 5.377], [5.155, 7.275, 5.9], [0.322, 10.137, 7.394], [7.782, 2.594, 12.282], [5.084, 2.288, 11.902], [6.736, 7.377, 5.516], [10.164, 8.33, 15.71], [4.384, 8.617, 5.478], [4.37, 9.854, 8.024], [0.629, 9.362, 13.454], [9.628, 3.411, 10.651], [1.251, 2.421, 12.964], [8.979, 3.137, 6.053], [3.365, 9.25, 17.072], [10.008, 3.449, 9.088], [2.409, 2.182, 11.834], [9.926, 7.137, 12.415], [3.313, 2.612, 23.023], [1.481, 6.124, 20.401], [8.556, 1.201, 22.538], [3.315, 1.239, 24.498], [1.566, 3.73, 22.721], [1.396, 7.643, 19.039], [-0.186, 2.615, 23.019], [6.852, 5.094, 20.765], [5.204, 0.977, 20.375], [4.947, 4.965, 18.917], [5.062, 1.201, 22.537], [3.311, 6.499, 24.469], [6.929, 4.085, 17.134], [-0.139, 7.584, 20.932], [7.641, 5.862, 18.579], [1.568, 8.986, 22.709], [5.068, 6.381, 20.386], [6.835, 7.63, 20.821], [6.814, 4.06, 24.542], [10.081, 5.109, 20.193], [3.31, 4.057, 24.544], [-0.183, 7.87, 22.99], [5.062, 5.208, 24.107], [8.562, 3.727, 22.727], [3.279, 5.104, 20.793], [3.32, 9.296, 24.528], [8.567, -0.055, 24.115], [8.691, 1.03, 16.779], [5.062, 3.727, 22.732], [-0.184, 4.06, 24.536], [6.816, 7.866, 22.994], [3.377, 3.714, 19.369], [-0.187, 6.499, 24.461], [5.059, 6.454, 22.515], [1.843, 2.258, 18.709], [8.476, 6.417, 20.392], [5.071, 8.984, 22.712], [1.566, 6.459, 22.511], [1.941, 3.94, 15.938], [5.078, 2.483, 19.058], [6.811, 1.242, 24.499], [-0.182, 9.297, 24.528], [-0.184, 1.241, 24.489], [8.527, 1.152, 20.34], [3.318, 7.867, 22.991], [6.811, 6.5, 24.47], [6.666, 3.802, 19.249], [1.675, 4.764, 18.858], [1.314, 10.025, 18.941], [6.822, 2.395, 20.891], [8.558, 6.456, 22.512], [6.82, 9.296, 24.533], [8.661, 2.614, 15.132], [9.104, 8.094, 18.948], [-0.268, 10.153, 20.793], [1.565, 5.208, 24.1], [3.232, 7.602, 20.855], [6.811, 2.613, 23.024], [-0.043, 2.293, 20.646], [1.693, 1.834, 16.339], [8.563, 5.207, 24.102], [7.596, 9.672, 16.632], [4.877, 7.754, 18.921], [5.069, -0.055, 24.116], [1.57, 1.203, 22.536], [0.001, 3.502, 18.824], [8.566, 8.984, 22.71], [1.569, -0.055, 24.114], [3.728, 0.307, 13.052], [1.627, 0.994, 20.367], [3.16, 8.763, 19.119], [9.645, 4.812, 17.322], [6.914, 8.857, 18.748], [8.424, 8.581, 15.629], [8.488, 2.795, 18.989], [3.445, -0.147, 20.339], [7.162, 3.152, 15.513], [1.484, 4.938, 14.643], [0.139, 5.748, 14.996], [-0.032, 8.906, 19.585], [6.234, 4.586, 11.915], [6.894, -0.06, 20.383], [6.031, 3.121, 14.151], [3.646, 1.434, 16.719], [9.341, 0.03, 15.101], [6.815, 1.767, 16.538], [5.926, 9.531, 12.716], [7.804, 4.979, 15.169], [9.128, 5.399, 13.286], [1.696, 1.847, 14.358], [7.929, 7.166, 16.401], [8.158, 5.408, 16.907], [5.28, -0.051, 18.304], [1.293, -0.09, 15.958], [7.902, 8.416, 13.966], [4.472, -0.04, 16.799], [3.233, 2.342, 20.902]]}, "run_times": ["melt and quench of 2 cells with the learned potential PET-MAD, 64 runs (169 atoms): 3,159 to 12,857 s each on 4 vCPUs (AMD EPYC, Intel Xeon).", "r²SCAN relaxation, 128 runs (169 atoms): 112 to 1,063 s each on 16 vCPUs (AMD EPYC, Intel Xeon).", "HSE06 single point, 4 runs (169 atoms): 953 to 1,256 s each on 16 vCPUs (AMD EPYC, Intel Xeon)."]}